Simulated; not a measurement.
{"formula": "K3Cu2PdBr9", "space_group": "P-3m1", "property": "electric field gradients and quadrupole couplings", "method": {"name": "r²SCAN+U+rVV10 (U = 3 eV on Cu)", "program": "dft", "known_error": "In our tests on 74 crystals, none a known magnet or with a U, 83 quadrupole couplings lay typically 10% from the measured ones, but small ones can be far off, and in four salts with nearly degenerate d orbitals Fe's Mössbauer splittings were mostly 1.6 to 3 times too large."}, "notes": ["The gradients are for atoms at rest. Vzz is the tensor's principal value of largest size. A coupling is the size of eQVzz/h, for the isotope's tabulated quadrupole moment Q (Stone, IAEA, INDC(NDS)-0833, 2021). A site's number counts its element's sites in the structure's order."], "caution": "The crystal's structure or ground state is in some doubt; see the notes after the results.", "values": {"sites": {"K1": {"Vzz_1e21_V_per_m2": 0.17, "asymmetry": 0.0, "isotope": "39K", "quadrupole_coupling_size_MHz": 0.244, "highest_NQR_line_MHz": 0.122}, "K2": {"Vzz_1e21_V_per_m2": -0.14, "asymmetry": 0.0, "isotope": "39K", "quadrupole_coupling_size_MHz": 0.204, "highest_NQR_line_MHz": 0.102}, "Cu": {"Vzz_1e21_V_per_m2": 0.58, "asymmetry": 0.0, "Vzz_axis": "along c", "isotope": "63Cu", "quadrupole_coupling_size_MHz": 3.09, "highest_NQR_line_MHz": 1.54}, "Pd": {"Vzz_1e21_V_per_m2": null}, "Br1": {"Vzz_1e21_V_per_m2": 35.4, "asymmetry": 0.03, "isotope": "79Br", "quadrupole_coupling_size_MHz": 264, "highest_NQR_line_MHz": 132}, "Br2": {"Vzz_1e21_V_per_m2": 51.2, "asymmetry": 0.0, "isotope": "79Br", "quadrupole_coupling_size_MHz": 382, "highest_NQR_line_MHz": 191}}}, "structure": {"cell": {"a": 7.244, "c": 8.811}, "sites": [["K", "1a", 0, 0, 0], ["K", "2d", "1/3", "2/3", 0.3236], ["Cu", "2d", "1/3", "2/3", 0.8404], ["Pd", "1b", 0, 0, 0.5], ["Br", "3e", 0.5, 0, 0], ["Br", "6i", 0.1659, 0.8341, 0.6658]], "relaxed_in": "r²SCAN+U+rVV10 (U = 3 eV on Cu)", "starting_structure": "a calculated one from the Alexandria database"}, "ground_state": {"method": "r²SCAN+U+rVV10", "program": "dft", "energy_above_hull_meV_per_atom": 26, "magnetic_order": "none"}, "notes_on_the_results": {"notes": ["In 10²¹ V/m², Vzz comes out as −0.03 (asymmetry 0.00) at Pd. That isn't given as a value, since it's what is left of large parts that cancel, on which our codes have disagreed.", "By Löwdin's projections, Cu's d orbitals hold 9.74 electrons, and dxy + dx²−y² − (dxz + dyz)/2 − dz² is 0.00, with z along the axis of Vzz. These counts move charge from anions to cations, so they compare only between sites with like neighbours, and to about 0.03 electron. A positive imbalance makes Vzz more positive, but uneven p orbitals, which aren't counted, often outweigh it.", "At K1, K2, Br1 and Br2, a coarser mesh of k-points may change the gradient by up to a quarter, or by 0.04 × 10²¹ V/m² where it is small.", "The remaining notes are on the crystal's structure and ground state.", "The crystal comes out as a metal with its U, which suits insulators: a U favours moments, and an order of charges or orbitals that would open a gap can be missed."]}, "run_times": {"this_property": ["r²SCAN+U+rVV10 single point with electric field gradients, 2 runs (15 atoms): 26 s (486 k-points) and 36 s (288 k-points) on 16 vCPUs (Intel Xeon).", "r²SCAN+U+rVV10 single point (15 atoms, 288 k-points): 33 s on 16 vCPUs (Intel Xeon).", "Together these used 25 vCPU-minutes."]}}